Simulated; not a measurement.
{"formula": "BaMgRu2Ge2", "space_group": "P4mm", "property": "optical response and colour of a metal", "method": {"name": "r²SCAN", "program": "dft", "known_error": "In our tests on 21 metals, its reflectance near 633 nm missed the measured one by 4 percentage points in the median, but by 19 to 28 in copper, TiN and AuAl₂, and in an earlier test by 38 in VN."}, "notes": ["The spectrum is that of independent particles, without local fields or spin–orbit coupling. The free electrons' damping isn't calculated, but taken as 0.1 eV. The transitions between bands are smeared by 0.1 eV, and their lifetimes, which would smooth peaks and dips, are left out.", "A reflectance is a flat surface's at normal incidence, and the colour is that of its mirror reflection in daylight. They and ε are means over polarisations. The film is free-standing and has that mean ε, and the sunlight is AM1.5G. The sphere is far smaller than the wavelength, and a value for a range is a mean over photon energy. The dip is the lowest clear local minimum from 390 to 750 nm, and its place is only rough.", "The lowest plasmon is taken as the first energy at which ε₁ rises through zero with an ε₂ under 2, or under 5 if that zero is sharp. The strongest peak of energy loss can lie far higher. Over 8 eV ε₁ often grazes zero, so the plasmon can be many eV wide, and another zero could have counted. Its energy hasn't been tested against measurement."], "structure": {"cell": {"a": 4.349, "c": 6.988}, "sites": [["Ba", "1a", 0, 0, 0], ["Mg", "1b", 0.5, 0.5, 0.379], ["Ru", "2c", 0.5, 0, 0.6268], ["Ge", "1a", 0, 0, 0.4778], ["Ge", "1b", 0.5, 0.5, 0.8053]], "relaxed_in": "r²SCAN", "starting_structure": "a calculated one from the Open Quantum Materials Database"}, "values": {"unscreened_plasma_energy_of_free_electrons_eV": 2.08, "least_unscreened_plasma_energy_over_polarisations_eV": 1.82, "polarisation_of_plasmon_and_onset": "across c", "lowest_plasmon_eV": 13.15, "interband_onset_eV": null, "reflectance_percent": {"450 nm": 40, "550 nm": 42, "633 nm": 41, "650 nm": 40}, "permittivity_at_633_nm": {"ε1": 7.8, "ε2": 13}, "dip_in_reflectance": {"wavelength_nm": 400, "reflectance_percent": 33}, "interband_ε2": {"0.5 eV": 26, "0.75 eV": 21, "1 eV": 21, "1.25 eV": 19, "1.5 eV": 14, "2 eV": 13, "3 eV": 8.3, "5 eV": 9.3}, "colour_CIELAB": {"L*": 71, "a*": -4, "b*": 3, "C*": 5}, "sunlight_absorbed_by_an_opaque_piece_percent": 55, "daylight_through_a_10_nm_film_percent": 31, "width_of_hyperbolic_range_eV": 0.0, "absorption_of_a_small_sphere_in_water_um2_per_um3": {"400 to 700 nm": 17, "700 to 1350 nm": 6.6}, "mean_interband_ε2_from_800_to_2500_nm": 20}, "ground_state": {"method": "r²SCAN", "program": "dft", "energy_above_hull_meV_per_atom": 69, "magnetic_order": "none"}, "notes_on_the_results": {"notes": ["The free electrons' plasma energy is 2.08 eV (2.2 across c and 1.8 along c). The plasmon is given for light polarised across c, where the crystal conducts best. That polarisation's ε₁ first rises through zero at 0.38 eV, but with an ε₂ of 36 that is too damped to count as a plasmon. The lowest zero that is sharp, or has little loss, is the plasmon at 13.15 eV.", "Up to 8 eV, the mean ε₂ of the transitions between bands has local peaks of 26 at 0.5 eV, 16 at 2.4 eV, 12 at 3.6 eV and 9.6 at 5.0 eV. For light polarised across c, the ε₂ of the transitions between bands is already over 1 at 0.3 eV, the lowest energy that is looked at, so no onset is given. A clear window, in which it stays under 1 just above the plasmon, is looked for only where the plasmon lies under 5 eV.", "At 633 nm, depending on the polarisation, it reflects 43% across c and 38% along c, a contrast of 5 points.", "Between 0.5 and 5 eV, a small sphere of it in water absorbs with its most prominent peak at 2.92 eV, where its cross-section for each volume is 24 μm² per μm³ and ε is 1.2 + 11i for the polarisation that absorbs most. By 5 eV that cross-section has risen further, to 48. The sphere's plasmon needs ε₁ near −3.5 and a small ε₂.", "From 3.89 eV to 4.59 eV, ε₁ is negative for one polarisation and positive for another, and that is the widest of several such stretches. But to count as hyperbolic it has to be larger in size than ε₂ in both, and no such range is 0.05 eV wide. Within that stretch it comes nearest at 4.12 eV, where ε is −1.8 + 9.8i across c and 3.7 + 6.9i along c."]}, "run_times": {"this_property": ["r²SCAN single point with independent-particle optics (6 atoms, 490 k-points, 245-point k-mesh for the optics, 95 bands, k·p interpolation between the k-points): 54 s on 4 vCPUs (AMD EPYC)."]}}